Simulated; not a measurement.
{"formula": "Ca2MnRh4P3", "space_group": "P-4m2", "property": "electric field gradients and quadrupole couplings", "method": {"name": "r²SCAN", "program": "dft", "known_error": "In our tests on 74 crystals, none a known magnet or with a U, 83 quadrupole couplings lay typically 10% from the measured ones, but small ones can be far off, and in four salts with nearly degenerate d orbitals Fe's Mössbauer splittings were mostly 1.6 to 3 times too large."}, "notes": ["The gradients are for atoms at rest. Vzz is the tensor's principal value of largest size. A coupling is the size of eQVzz/h, for the isotope's tabulated quadrupole moment Q (Stone, IAEA, INDC(NDS)-0833, 2021). A site's number counts its element's sites in the structure's order.", "The gradients are those of the magnetic state, whose order, uneven filling of the orbitals or slight distortion can give a site a gradient or an asymmetry that the structure's symmetry forbids. Where it makes a site's atoms differ, the largest is given. An NQR line leaves out the hyperfine field of that order, which would split it.", "The remaining notes are on the crystal's structure and ground state.", "r²SCAN can give a metal moments that are too large, or that the real one lacks, and can choose the wrong order."], "values": {"sites": {"Ca": {"Vzz_1e21_V_per_m2": 1.0, "asymmetry": 0.58, "isotope": "43Ca", "quadrupole_coupling_size_MHz": 0.982, "highest_NQR_line_MHz": 0.203}, "Mn": {"Vzz_1e21_V_per_m2": 1.54, "asymmetry": 0.0, "Vzz_axis": "along c", "isotope": "55Mn", "quadrupole_coupling_size_MHz": 12.3, "highest_NQR_line_MHz": 3.68}, "Rh1": {"Vzz_1e21_V_per_m2": -1.62, "asymmetry": 0.0}, "Rh2": {"Vzz_1e21_V_per_m2": 0.77, "asymmetry": 0.0}, "Rh3": {"Vzz_1e21_V_per_m2": 11.8, "asymmetry": 0.45}, "P1": {"Vzz_1e21_V_per_m2": -0.5, "asymmetry": 0.0}, "P2": {"Vzz_1e21_V_per_m2": -3.34, "asymmetry": 0.28}}}, "structure": {"cell": {"a": 4.043, "c": 9.888}, "sites": [["Ca", "2g", 0, 0.5, 0.2501], ["Mn", "1a", 0, 0, 0], ["Rh", "1c", 0.5, 0.5, 0.5], ["Rh", "1d", 0, 0, 0.5], ["Rh", "2g", 0, 0.5, 0.8638], ["P", "1b", 0.5, 0.5, 0], ["P", "2g", 0, 0.5, 0.6335]], "relaxed_in": "r²SCAN", "starting_structure": "a calculated one from the Alexandria database"}, "ground_state": {"method": "r²SCAN", "program": "dft", "energy_above_hull_meV_per_atom": 30, "magnetic_order": "antiferromagnetic"}, "notes_on_the_results": {"notes": ["By Löwdin's projections, Mn's d orbitals hold 5.60 electrons, and dxy + dx²−y² − (dxz + dyz)/2 − dz² is −0.01, with z along the axis of Vzz. These counts move charge from anions to cations, so they compare only between sites with like neighbours, and to about 0.03 electron. A positive imbalance makes Vzz more positive, but uneven p orbitals, which aren't counted, often outweigh it.", "At Ca, Rh1, Rh2, Rh3, P1 and P2, a coarser mesh of k-points may change the gradient by up to a quarter, or by 0.04 × 10²¹ V/m² where it is small."]}, "run_times": {"this_property": ["r²SCAN single point with electric field gradients, 2 runs (20 atoms, spin-polarised): 52 s (288 k-points) and 1.7 min (576 k-points) on 16 vCPUs (AMD EPYC).", "r²SCAN single point (20 atoms, 288 k-points, spin-polarised): 66 s on 16 vCPUs (AMD EPYC).", "Together these used 58 vCPU-minutes."]}}